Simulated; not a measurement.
{"formula": "RbSr3Br7", "space_group": "C2/m", "property": "effective masses", "method": {"name": "r²SCAN+rVV10 without spin–orbit coupling or phonons, as the bare bands' conductivity masses, averaged over each edge's carriers at 300 K", "program": "The DFT code and BoltzTraP2 26.3.1", "known_error": "In our tests against HSE06 with spin–orbit coupling, r²SCAN's mean masses were 8% off for the electrons of 12 semiconductors and 13% off for the holes of nine, which were mostly too light."}, "notes": ["A carrier's mass is the harmonic mean over directions.", "The distance to the next band is the least at one k-point, among the states within 0.1 eV of the edge.", "The remaining notes are on the crystal's structure and ground state.", "The gap of a halide in r²SCAN+rVV10 is typically 25 to 35% too narrow, by our tests."], "values": {"electron_mass_mₑ": 0.37, "electron_masses_by_direction_mₑ": {"along [10−1]": 0.34, "across that direction": 0.39}, "electron_density_of_states_mass_mₑ": 0.37, "effective_density_of_conduction_states_at_300_K_per_cm3": 5.6e+18, "conduction_bottom_at": "Γ", "distance_to_the_next_conduction_band_eV": 0.94, "hole_mass_mₑ": 2.9, "hole_masses_by_direction_mₑ": {"along [101]": 1.1, "along b": 7.7, "at 15° from [10−1]": 36}, "hole_density_of_states_mass_mₑ": 4.8, "effective_density_of_valence_states_at_300_K_per_cm3": 2.6e+20, "valence_top_at": "Γ", "distance_to_the_next_valence_band_eV": 0.24}, "structure": {"cell": {"a": 9.608, "b": 11.177, "c": 7.527, "beta": 108.59}, "sites": [["Rb", "2a", 0, 0, 0], ["Sr", "2b", 0, 0.5, 0], ["Sr", "4h", 0, 0.271, 0.5], ["Br", "2c", 0, 0, 0.5], ["Br", "4i", 0.3476, 0, 0.2871], ["Br", "8j", 0.1756, 0.2924, 0.2244]], "relaxed_in": "r²SCAN+rVV10", "starting_structure": "a calculated one from the Alexandria database"}, "ground_state": {"method": "r²SCAN+rVV10", "program": "dft", "energy_above_hull_meV_per_atom": 58, "magnetic_order": "none"}, "run_times": {"this_property": ["r²SCAN+rVV10 single point with band energies, 6 runs (11 atoms, 3×3×3 k-mesh): from 5 s (bands at 47 k-points) to 25 s (bands at 320 k-points) on 16 vCPUs, summing to 92 s.", "BoltzTraP2, band interpolation and Boltzmann transport (11 atoms, 4 bands, 612 irreducible k-points): 18 s on 4 vCPUs (AMD EPYC).", "Together these used 26 vCPU-minutes."]}}